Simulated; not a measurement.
{"formula": "Cu2MgSiS4", "space_group": "I-42m", "property": "point defect", "of": {"defect": "Mg on Cu's site"}, "method": {"name": "r²SCAN supercell at one k-point, searched from several starting structures in PBEsol, corrected for its size, and set against HSE06's band edges", "program": "VASP 6.6.1, with our DFT code for the band edges and the permittivity, and pydefect 0.10.1 for the correction"}, "notes": ["Charges from +1 to −1 were calculated, in a supercell of 48 atoms whose images lie 9.9 Å apart. There, at one mean-value k-point, away from Γ, VASP relaxed ten defect structures with PBEsol, and then, with r²SCAN, the best at each charge that the defect held. A relaxation stops, often at its first step in the second functional, once it is predicted to gain under 4 meV more in the first or 8 meV in the second, and that gain is counted. One that runs out of steps may have up to 50 meV left. The size correction (after Kumagai and Oba) uses a static permittivity of 8.2.", "The remaining notes are on the crystal's structure and ground state.", "r²SCAN puts Cu's and Ag's filled d levels too high, so such a compound's gap is typically 0.6 to 1.1 eV too narrow, and can close."], "caution": "Some of these results are doubtful; see the notes after them.", "structure": {"cell": {"a": 5.391, "c": 10.228}, "sites": [["Cu", "4d", 0, 0.5, 0.25], ["Mg", "2a", 0, 0, 0], ["Si", "2b", 0, 0, 0.5], ["S", "8i", 0.2249, 0.2249, 0.3742]], "relaxed_in": "r²SCAN", "starting_structure": "a calculated one from the Open Quantum Materials Database"}, "values": {"host_band_gap_eV": 2.98, "stable_charges": null, "transition_levels": [{"charges": "+1/0", "above_valence_band_eV": null, "below_conduction_band_eV": null}, {"charges": "0/-1", "above_valence_band_eV": null, "below_conduction_band_eV": null}], "formation_energy_with_fermi_level_at_valence_band_top_eV": {"+1": -0.21, "0": null, "-1": 5.15}, "formation_energy_with_fermi_level_in_mid_gap_eV": 1.27, "growth_for_these_energies": {"favours_the_defect": "most", "chemical_potentials_from_elements_at_0_K_eV": {"Mg": -2.5, "Cu": 0.0}, "in_equilibrium_with": ["elemental Cu", "solid Cu₃SiS₄ from Alexandria", "solid Mg₂SiS₄ from the Materials Project"]}, "unpaired_electrons": {"+1": 0, "0": 1, "-1": 0}}, "ground_state": {"method": "r²SCAN", "program": "our DFT code", "energy_above_hull_meV_per_atom": 3, "magnetic_order": "none"}, "notes_on_the_results": {"notes": ["Aligned by the mean electrostatic potential, HSE06's valence-band top lies 0.78 eV below r²SCAN's, and its conduction-band bottom 0.07 eV above r²SCAN's, whose gap is 2.13 eV with the supercell's settings. Unless it is said below, a deep level stays put while those edges move, so its depth changes by that edge's shift.", "At a charge of +1, it has 4 S at 2.41 Å, where Cu had 4 S at 2.30 Å. At a charge of −1, it has 4 S at 2.36 to 2.57 Å and 1 Si at 2.79 Å, where Cu had 4 S at 2.30 Å, and lies 0.4 Å off the site, and one Si atom has moved 0.7 Å towards the defect's site. At a charge of 0 the defect has the localised electron. 29% of its orbital is on one Si, with 37% in all on three S nearby. The Si's 4 bonds to S, of 2.13 to 2.16 Å, lengthen by between 0.07 and 0.15 Å.", "These energies put the crystal 3 meV per atom above its competing phases of other formulas, which is within the functional's error, so it is taken as level with them, which narrows the chemical potentials' range or fixes them.", "The following capture's numbers are only for information, and aren't settled, since the energy of one of its two charges isn't. At a charge of 0 the defect can capture a hole from the valence-band top, which frees 2.65 eV. The atoms then move, by 2.8 amu^½ Å in mass-weighted distance, and give 0.65 eV to phonons, so the emission peaks at 2.00 eV. Of that relaxation, 0.08 eV is the correction for the cell's size, mostly for the ions' polarisation beyond it. The motion and its forces are only those within the cell. By the forces that set off that motion, the phonons' mean energy is 37 meV, and so the Huang–Rhys factor is 18. That makes the band 0.36 eV wide at half its height in the cold, and 0.47 eV at 300 K. The two states' parabolas cross 1.5 eV up, which is the classical barrier to capture without light. Any error in HSE06's gap passes into these energies.", "At a charge of 0 the electron is loosely trapped. In our tests such ones came out up to 1.1 eV deeper than in HSE06, so that charge's energy and levels aren't settled.", "These numbers aren't settled, and are only for information. The charges that came out stable are +1, 0 and −1. With the Fermi level at the valence-band top, the formation energy came out at 2.44 eV at a charge of 0. A localised carrier's energy is from an orbital of the distorted cell without it, and moves with its band edge from r²SCAN to HSE06. Counted from the valence-band top, the runs put the level (+1/0) at 2.65 eV and the level (0/−1) at 2.72 eV.", "With the Fermi level less than 0.21 eV above the valence-band top its energy is below zero, so it would form until it had pushed the Fermi level back.", "Only the nearest neighbours are listed, so longer bonds may be left out. HSE06 often makes so wide a gap too narrow, by a few tenths of an eV or, in the widest, by over 2 eV, so levels may lie further from one edge or both than is given, and one just inside the true gap may be missed. The edges' error also passes into the formation energies of charged states, and of those with a shallow or localised carrier."], "on_the_method": {"known_error": "This sort of defect wasn't checked systematically, but donors' levels deeper than 0.1 eV were 0.4 eV from measured ones on average, and anion vacancies' 0.6 eV; formation energies were 0.5 eV off for Schottky and Frenkel pairs, nearly all in halides, and a like calculation of neutral oxygen vacancies was 0.8 eV off."}}, "run_times": {"this_property": ["Our DFT code, r²SCAN single point (8 atoms, 75 k-points): 7 s on 4 vCPUs (Intel Xeon).", "Our DFT code, HSE06 single point with band energies (8 atoms, 75 k-points, bands at 4 k-points): 22 s on 16 vCPUs (Intel Xeon).", "Our DFT code, r²SCAN single point with band energies (8 atoms, 147 k-points, bands at 4 k-points): 7 s on 4 vCPUs (Intel Xeon).", "Our DFT code, r²SCAN DFPT Γ-point phonons, permittivity and Born charges with their ground state (8 atoms, 5×5×5 k-mesh, further k-points of its own for the field's response): 21 s on 16 vCPUs (AMD EPYC).", "pydefect, finite-size charge corrections, 16 runs: 1 to 4 s each on 4 vCPUs (AMD EPYC), summing to 40 s.", "Its runs, timed or not, include those on the perfect crystal, and any on an element, but not those behind its hull of competing phases."]}}